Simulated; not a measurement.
{"formula": "Na2Al2Si3O10·2H2O", "space_group": "Fdd2", "property": "relaxed structure and formation energy", "method": {"name": "r²SCAN", "program": "dft", "known_error": "On oxides and halides in our tests, it missed measured formation enthalpies by 0.07 eV per atom and volumes by 1% on average. Its competing phases and elements may have used any of our builds. Put on one zero, their energies agreed within 0.13 meV per atom in nine of ten, but about one magnetic run in fifty ended in another state."}, "notes": ["The hull is built from a list of measured and predicted phases of these elements, in the same method. Most of those were relaxed by a learned potential and then loosely by DFT, which in a few left the potential's cell as it was.", "A label such as H1 counts that element's sites, in the structure's order.", "The gap in r²SCAN is typically 20 to 30% too narrow, by our tests."], "values": {"formation_energy_eV_per_atom": -2.496, "energy_above_hull_meV_per_atom": 0, "cohesive_energy_eV_per_atom": 5.4, "band_gap_eV": 5.27, "gap_is_direct": true, "least_direct_gap_eV": 5.27, "density_g_per_cm3": 2.26, "volume_Å3_per_atom": 12.15, "magnetic_order": "none", "dimensions_of_bonding": 3, "is_polar": true, "nearest_neighbours_Å": {"H–O": 0.97, "Si–O": 1.61, "Al–O": 1.74, "Na–O": 2.36}, "neighbours": {"Na": "6 O at 2.36 to 2.58 Å", "Al": "4 O (2 at 1.74 and 2 at 1.75 Å) [AlO₄ tetrahedron, angles 104 to 112°]", "H1": "1 O at 0.98 Å, facing 1 O at 1.85 Å (O–H···O 166°)", "H2": "1 O at 0.97 Å, facing 1 O at 2.10 Å (O–H···O 153°)", "Si1 and Si2": "4 O at 1.61 to 1.64 Å [SiO₄ tetrahedron, angles 107 to 114°]", "O1": "1 Si at 1.61 Å and 1 Al at 1.74 Å (Si–O–Al 140°)", "O2 and O6": "1 Si at 1.61 to 1.62 Å, 1 Al at 1.74 to 1.75 Å (Si–O–Al 135 to 139°) and 1 Na at 2.36 to 2.39 Å", "O3": "2 H at 0.97 and 0.98 Å (107° apart) and 2 Na at 2.37 and 2.39 Å (Na–O–Na 100°)", "O4": "2 Si at 1.63 and 1.64 Å (144° apart)", "O5": "1 Si at 1.62 Å, 1 Al at 1.75 Å (Si–O–Al 129°) and 2 Na at 2.49 and 2.58 Å"}, "shortest_distances_of_other_pairs_Å": {"Al–Si": 3.04, "Na–Si": 3.04, "Na–Al": 3.08, "Si–Si": 3.11, "Na–Na": 3.65, "Al–Al": 3.76}, "lowest_mixture_of_other_formulas": [{"formula": "NaAlSi2O6", "space_group": "C2/c", "share_of_atoms": 0.507, "formation_energy_eV_per_atom": -3.007, "structure_is_from": "the Materials Project"}, {"formula": "Na2SiO2(OH)2·8H2O", "space_group": "Ibca", "share_of_atoms": 0.239, "formation_energy_eV_per_atom": -1.327, "structure_is_from": "the Materials Project"}, {"formula": "NaAlSiO4", "space_group": "Pca2_1", "share_of_atoms": 0.152, "formation_energy_eV_per_atom": -2.976, "structure_is_from": "the Materials Project"}, {"formula": "Al(OH)3", "space_group": "P2_12_12_1", "share_of_atoms": 0.101, "formation_energy_eV_per_atom": -1.881, "structure_is_from": "the Materials Project"}], "energy_above_that_mixture_meV_per_atom": -10}, "measured": ["Measured at 293 K: a = 18.287 Å, b = 18.666 Å and c = 6.622 Å (Khouchen et al., Acta Crystallographica A, 2023; COD 2312296). The relaxed volume is 1.1% smaller. In the measured cell, the relaxed fractional coordinates put every atom but H within 0.06 Å of its measured place, and every H within 0.22 Å. A measured place of H is often rough, above all where it was found with X-rays, which hardly see H and put it too near the atom that it is bonded to.", "Measured: density 2.25 g/cm³ (natrolite, single crystal, 298 K).", "Measured: density 2.238 g/cm³ (natrolite, from X-ray cell).", "Measured: formation enthalpy -5728 kJ/mol for Na2Al2Si3O10(H2O)2, or -2.581 eV/atom (natrolite, 298 K).", "Measured: formation enthalpy -5728 kJ/mol for Na2Al2Si3O10(H2O)2 (natrolite, 298 K).", "Measured: formation enthalpy -5718.6 kJ/mol for Na2Al2Si3O10(H2O)2 (natrolite, 298.15 K).", "Measured: volume 12.29 Å³/atom (293 K, diffraction)."], "structure": {"cell": {"a": 18.266, "b": 18.591, "c": 6.585}, "sites": [["Na", "16b", 0.0297, 0.2193, 0], ["Al", "16b", 0.0366, 0.4054, 0.2523], ["H", "16b", 0.051, 0.3562, 0.8309], ["H", "16b", 0.1026, 0.3118, 0.6875], ["Si", "8a", 0, 0, 0.3672], ["Si", "16b", 0.0975, 0.0382, 0.9944], ["O", "16b", 0.0225, 0.4308, 0.0002], ["O", "16b", 0.0449, 0.0978, 0.8914], ["O", "16b", 0.0559, 0.3108, 0.7567], ["O", "16b", 0.0702, 0.0226, 0.2277], ["O", "16b", 0.0687, 0.3167, 0.2577], ["O", "16b", 0.0984, 0.4641, 0.3672]], "relaxed_in": "r²SCAN", "before_relaxation": {"source": "a measured one from the Crystallography Open Database", "space_group": "Fdd2", "cell": {"a": 18.287, "b": 18.666, "c": 6.622}, "sites": [["Na", "16b", 0.0314, 0.2175, 0], ["Al", "16b", 0.0371, 0.4064, 0.2505], ["H", "16b", 0.047, 0.347, 0.8489], ["H", "16b", 0.102, 0.32, 0.6959], ["Si", "8a", 0, 0, 0.3669], ["Si", "16b", 0.0966, 0.0386, 0.9947], ["O", "16b", 0.0224, 0.432, 0.0016], ["O", "16b", 0.0445, 0.0962, 0.8981], ["O", "16b", 0.0557, 0.3088, 0.7568], ["O", "16b", 0.0677, 0.0215, 0.2265], ["O", "16b", 0.069, 0.3171, 0.2583], ["O", "16b", 0.0987, 0.4636, 0.3712]]}}, "notes_on_the_results": {"notes": ["DFT reaches this structure both by itself and after a learned potential has taken the relaxation's first steps. No distortion of lower symmetry was looked for, except any that an order of spins or orbitals brings, so the crystal may be unstable against one.", "Through its 6 O, Na shares edges with 2 Na, 1 Al and 1 Si, and corners with 2 Al and 2 Si. Through its 4 O, Al shares an edge with 1 Na, and corners with 2 Na and 4 Si. Through its 4 O, Si1 shares corners with 2 Al and 2 Si (Si–O–Si 144°). Through its 4 O, Si2 shares an edge with 1 Na, and corners with 2 Na, 3 Al and 1 Si (Si–O–Si 144°).", "The formation energy is relative to bcc Na, fcc Al, H₂ molecules, diamond Si and O₂ molecules.", "The Al(OH)₃ in the mixture lies 4 meV per atom below a measured form, which is in space group P2_1/c (COD 1200016).", "Learned potentials relaxed some other structures of this formula and put them higher, and DFT didn't calculate them, so one may still be lower. Of those with another symmetry than this one, the nearest is in space group Cc, and is estimated to lie about 15 meV per atom higher.", "The relaxed crystal is itself among the listed phases, one from the Materials Project, and the Materials Project or the COD lists a sample in its space group.", "No moments survive from a start with parallel spins.", "The band gap is direct, at Γ."]}, "run_times": {"relaxation_and_ground_state": ["The learned potential PET-MAD, first guess at the structure, which DFT may not use (46 atoms): 22 s on 4 vCPUs (Intel Xeon).", "r²SCAN single point, 3 runs (46 atoms): from 20 s to 22 s (both of those: 24 k-points, spin-polarised) on 16 vCPUs (AMD EPYC), summing to 63 s.", "r²SCAN relaxation, 2 runs (46 atoms, 5 steps): 21 s (3×3×3 k-mesh) and 22 s (24 k-points) on 16 vCPUs (AMD EPYC).", "r²SCAN single point with band energies, 2 runs (46 atoms, 24 k-points): 15 s (bands at 8 k-points) and 27 s (bands at 45 k-points) on 16 vCPUs (AMD EPYC).", "Together these used 41 vCPU-minutes."]}}